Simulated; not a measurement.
{"molecule": "SiMe2(NC4H8)", "what": "The cross section and rate for the ionisation of dimethyl(pyrrolidino)silicon by electrons, with its polarisability, in the gas", "formula": "C6H14NSi", "ligands": {"Me": "methyl", "NC4H8": "pyrrolidino"}, "about": "Each species is calculated as one molecule in vacuum, in its lowest form found. Molecules are chosen to fill series, and some have never been made.", "series": ["The ions of MMe2(NC4H8), in the gas", "The ions of SiMe2X, in the gas", "The ions of SiMeₙ(NC4H8), in the gas"], "method": {"structure": "The lowest form found of the neutral, a doublet, from starts that the learned potential OrbMol-v2 proposed. It was relaxed in ωB97X-D3(BJ), in PySCF.", "cross_section": "The binary-encounter-Bethe (BEB) model of Kim and Rudd (Phys. Rev. A 50, 3954), a formula with no fitted constant, on the binding and kinetic energies of Hartree–Fock orbitals from PySCF 2.15.1. Those are in def2-TZVP. The level with the largest share (97%) of the orbital that ωB97X-D3(BJ)'s ion lacks is moved to ωB97M-V's vertical ionisation energy, as is any that lies above that, and the others keep Hartree–Fock's energies, which are often too deep. The rates depend strongly on those levels, so they're rougher than the peak. It's the total over all the ions that a collision gives, but leaves out excitation followed by autoionisation. Orbitals of like energies are listed together. Atoms beyond Ne have that basis uncontracted, and SBKJC core potentials, after Huo and Kim (Chem. Phys. Lett. 319, 576). Ionisation from those cores is left out.", "on_G₀W₀'s_levels": "The same sum, on ωB97X-D3(BJ)'s orbitals in that basis, with their binding energies from PySCF's G₀W₀ (density-fitted, by analytic continuation), and with no level moved. Each estimates a band of the photoelectron spectrum, without spin–orbit coupling, though beyond about 20 eV a real band often breaks up into satellites. Levels that DFT puts deeper than 40 eV only keep DFT's energies, and are marked so. A level's make-up is Löwdin's, in the free atoms' orbitals. Each spin has levels of its own, which only roughly stand for the ion's multiplets.", "dipole_and_polarisability": "ωB97M-V without its VV10 term, in PySCF, with all electrons in x2c-TZVPPall and diffuse functions. The polarisability is the electronic part alone, from the dipole in small static fields."}, "checks_against_measurements": ["On 13 measured peak cross sections of main-group molecules (etchants, CO2 and halides of Si, Ga, Ge and Sn), BEB on Hartree–Fock's levels is off by a mean of 1.54 Å² (20.6%), and it misses the limits that were set beforehand (20% in values, 50% in their differences, and 85% of those with the right sign). Its mean signed error is -9.8%, and its largest is 3.71 Å². Its differences between related molecules are 38% off, and 10 of the 11 that are clearly not zero have the right sign. On those 13, BEB on G₀W₀'s levels is off by 22.7%, and misses the limits too. On 7 more (alcohols, oxides of nitrogen and C2H2), which are too few to judge, the two are off by 12.5% and 20.6%, or 16.1% and 19.5% with a rough value for SiMe4.", "The rates, and the cross sections away from the peak, aren't checked.", "On 240 measured photoelectron bands up to 20 eV, of 50 small closed-shell molecules with no metal (matched in order), G₀W₀ is off by a mean of 0.24 eV (1.6%) and at most 1.0 eV, which passes the limit of 3% that was set beforehand. On 58 measured first bands of closed shells, many with heavy atoms, G₀W₀ is off by a mean of 0.15 eV (1.3%) and at most 0.5 eV, which passes the limit of 3% that was set beforehand. Radicals' aren't checked.", "On 16 measured polarisabilities (of hydrides, halides, three metallocenes and OsO4), ωB97M-V is off by a mean of 0.31 Å³ (3.6%), which passes the limit of 6% that was set beforehand, as do its trends. It had no case like this one, so this counts as unchecked."], "vertical_ionisation_energy_eV": {"ωB97M-V": 6.28, "PBE0-D3(BJ)": 6.38, "r²SCAN-D4": 6.36, "B2GP-PLYP-D3(BJ)": 6.3, "CCSD(T)": 6.33}, "Hartree–Fock_orbitals_[binding_eV,kinetic_eV,electrons]": [[7.5, 25.4, 1, "moved to the ionisation energy"], [9.5, 39.1, 1], [10.5, 34.9, 1], [11.5, 28.9, 1], [11.8, 29.3, 1], [12.4, 30.5, 2], [12.6, 36.9, 2], [13.1, 34.7, 4], [14.2, 36.0, 2], [14.6, 26.3, 5], [15.0, 25.8, 3], [15.4, 25.4, 2], [15.6, 26.1, 1], [16.1, 24.0, 1], [16.1, 28.9, 2], [17.8, 23.9, 2], [18.8, 27.5, 2], [21.3, 35.6, 2], [21.9, 37.1, 2], [25.0, 33.2, 2], [25.7, 30.8, 2], [26.5, 37.3, 2], [27.7, 38.7, 2], [33.0, 43.3, 2], [305.4, 435.9, 12], [422.5, 601.8, 2]], "BEB_cross_section_Å²": {"8 eV": 0.404, "10 eV": 0.859, "12 eV": 1.45, "15 eV": 3.19, "20 eV": 7.79, "30 eV": 14.6, "50 eV": 20.2, "70 eV": 21.2, "100 eV": 20.6, "200 eV": 16.1, "500 eV": 9.37, "1000 eV": 5.65}, "its_peak": {"eV": 72, "Å²": 21.3}, "BEB_rate_coefficient_for_Maxwellian_electrons_m³_per_s": {"kT = 2 eV": {"value": 1.2e-15, "with_the_methods'_highest_and_lowest_ionisation_energies": [1.1e-15, 1.2e-15]}, "kT = 3 eV": {"value": 6e-15, "with_the_methods'_highest_and_lowest_ionisation_energies": [5.8e-15, 6e-15]}, "kT = 5 eV": {"value": 3.1e-14, "with_the_methods'_highest_and_lowest_ionisation_energies": [3.1e-14, 3.1e-14]}, "kT = 10 eV": {"value": 1.5e-13, "with_the_methods'_highest_and_lowest_ionisation_energies": [1.5e-13, 1.5e-13]}}, "on_G₀W₀'s_levels": {"G₀W₀_levels_[binding_eV,kinetic_eV,electrons,make-up]": [[6.7, 26.0, 1, "45% Si 3p, 21% N 2p"], [8.7, 38.9, 1, "63% N 2p"], [9.4, 35.8, 1, "50% N 2p"], [10.8, 29.6, 1, "69% C 2p"], [11.0, 29.9, 1, "69% C 2p"], [11.7, 38.4, 2, "49% C 2p, 28% N 2p"], [11.8, 31.0, 2, "51% C 2p, 48% H 1s"], [12.2, 35.5, 4, "76% C 2p"], [13.3, 36.2, 2, "49% C 2p, 24% H 1s"], [13.8, 27.2, 6, "59% C 2p, 36% H 1s"], [14.2, 25.6, 3, "59% C 2p, 32% H 1s"], [14.4, 25.7, 2, "59% C 2p, 22% H 1s"], [14.8, 24.9, 1, "61% C 2p"], [15.0, 30.1, 2, "56% C 2p, 27% H 1s"], [16.5, 24.1, 2, "62% C 2p, 23% H 1s"], [17.2, 27.9, 2, "41% C 2p, 24% N 2p"], [19.2, 36.8, 2, "30% C 2s, 29% C 2p"], [19.4, 37.9, 2, "28% C 2p, 25% C 2s"], [22.0, 34.1, 2, "52% C 2s, 37% H 1s"], [22.5, 31.5, 2, "50% C 2s, 34% H 1s"], [23.3, 38.3, 2, "52% C 2s, 22% H 1s"], [24.0, 39.5, 2, "44% C 2s, 20% C 2p"], [28.0, 43.7, 2, "36% N 2s, 32% C 2s"], [279.5, 435.5, 12, "99% C 1s", "DFT's"], [391.6, 601.3, 2, "100% N 1s", "DFT's"]], "BEB_cross_section_Å²": {"8 eV": 0.254, "10 eV": 0.786, "12 eV": 1.58, "15 eV": 4.07, "20 eV": 9.45, "30 eV": 17.1, "50 eV": 22.9, "70 eV": 23.9, "100 eV": 22.9, "200 eV": 17.8, "500 eV": 10.3, "1000 eV": 6.17}, "its_peak": {"eV": 70, "Å²": 23.9}, "BEB_rate_coefficient_for_Maxwellian_electrons_m³_per_s": {"kT = 2 eV": 1.1e-15, "kT = 3 eV": 6.6e-15, "kT = 5 eV": 3.6e-14, "kT = 10 eV": 1.8e-13}, "agreement": "Its first level, at 6.71 eV, is 7% above ωB97M-V's vertical ionisation energy. Its peak is 12% above that on Hartree–Fock's levels, and its rate at kT = 3 eV is 10% above theirs."}, "in_ωB97M-V": {"dipole_moment_D": 1.15, "mean_polarisability_Å³": 17.4}, "atoms_in_ωB97X-D3(BJ)_Å": "Si 0.000 0.000 0.000; C -0.455 1.290 1.293; H 0.444 1.851 1.593; H -1.188 2.006 0.882; H -0.882 0.838 2.200; C 0.829 0.818 -1.478; H 0.135 1.521 -1.970; H 1.713 1.385 -1.145; H 1.168 0.085 -2.225; C -3.734 -1.367 -0.635; C -3.090 -1.640 -2.015; C -1.572 -1.545 -1.765; N -1.460 -0.746 -0.551; C -2.540 -1.192 0.321; H -4.330 -0.443 -0.665; H -4.402 -2.179 -0.308; H -3.406 -0.882 -2.746; H -3.369 -2.623 -2.424; H -1.146 -2.558 -1.617; H -1.029 -1.074 -2.597; H -2.732 -0.460 1.119; H -2.292 -2.159 0.803", "run_times": ["ωB97X-D3(BJ) relaxations of a neutral species, with its vibrations, and its single points in four functionals and with spin–orbit coupling, and its ions at that structure, its Hartree–Fock orbitals and its dipole in small fields, in PySCF (22 atoms): 1,239 s on 8 vCPUs (AMD EPYC).", "ωB97X-D3(BJ) single points of a neutral and its cation, with the neutral's Hartree–Fock orbitals and G0W0 levels, in PySCF (22 atoms): 238 s on 8 vCPUs (Intel Xeon)."]}